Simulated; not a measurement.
{"formula": "LaGaPoO6", "space_group": "P-31c", "property": "refractive index and optical absorption", "method": {"name": "r²SCAN by independent particles, moved to HSE06's gap, without excitons, local fields, phonons or spin–orbit coupling", "program": "dft", "known_error": "In our tests on 54 crystals with direct gaps over 1.2 eV, it missed the refractive index measured below the gap by 3% on average, while Abbe numbers were about a quarter too high, and absorption near the edge was often only half the measured."}, "notes": ["If p, d or f levels of Po form a band edge, spin–orbit coupling mixes them, which can brighten a weak or forbidden transition, though not one that parity forbids, and can shrink the spread between polarisations. r²SCAN misplaces the f levels of La, so the transitions from or to them are unreliable.", "The onsets share the error of HSE06's gap. In our tests on 31 oxides and halides of Zn, Cd, Ga, In, Ge, Sn or Sb, HSE06's gap was nearly always narrower than the measured one, by 0.55 eV on average.", "The remaining notes are on the crystal's structure and ground state.", "Nearly all the compounds of Po from which the hull is built are copies of like elements' compounds, so a missing competing phase is likelier than usual."], "caution": "The crystal's structure or ground state is in some doubt; see the notes after the results.", "values": {"refractive_index_at_long_wavelengths": 2.01, "electronic_permittivity": 4.02, "refractive_index_at_589_nm": 2.07, "refractive_index_at_589_nm_by_polarisation": {"across c": 2.09, "along c": 2.02}, "birefringence_at_long_wavelengths": 0.055, "birefringence_at_589_nm": 0.065, "abbe_number": 21, "onset_of_direct_absorption_at_1_per_μm_eV": 3.71, "onset_above_band_gap_eV": 0.28, "onset_of_direct_absorption_at_10_per_μm_eV": 3.95, "direct_absorption_at_589_nm_per_μm": 0, "efficiency_of_an_ideal_solar_cell_0.5_μm_thick_by_direct_absorption_percent": 0.6}, "structure": {"cell": {"a": 5.277, "c": 10.53}, "sites": [["La", "2b", 0, 0, 0], ["Ga", "2c", "1/3", "2/3", 0.25], ["Po", "2d", "2/3", "1/3", 0.25], ["O", "12i", 0.0072, 0.3729, 0.1429]], "relaxed_in": "r²SCAN", "starting_structure": "a guess, made by putting other elements into another crystal's structure, with its cell estimated from like compounds, by learned potentials and a fit to DFT's volumes"}, "ground_state": {"method": "r²SCAN", "program": "dft", "energy_above_hull_meV_per_atom": 32, "magnetic_order": "none"}, "notes_on_the_results": {"notes": ["Every transition is moved up by 1.06 eV, which makes the least direct gap 3.57 eV, as in HSE06. The band gap in HSE06 is 3.43 eV, and without phonons nothing is absorbed between the two.", "The transition across r²SCAN's least direct gap, at Γ, is weak: its Kane energy 2|p|²/m is 0.13 eV, as a mean over polarisations (0.19 across c and 0.00 along c). That is summed over the 2 transitions within about 0.03 eV of the lowest. The first transition at that point whose mean Kane energy is 1 eV or more lies 0.53 eV higher.", "Some polarisation reaches 1 per μm at 3.68 eV, and at 3.79 eV all of them do, a spread of 0.11 eV. By axis, it is first reached at 3.68 eV across c and 3.79 eV along c.", "Up to 11 eV, the mean ε₂, smoothed by 0.1 eV, has peaks of 3.6 at 4.4 eV, 0.98 at 6.4 eV and 6.9 at 8.2 eV.", "The remaining notes are on the crystal's structure and ground state.", "Spin–orbit coupling narrows the gap in r²SCAN little, if at all. In our tests on such compounds of Pb, Bi or Po, that gap was typically 20 to 30% narrower than HSE06's, which may itself be too wide."]}, "run_times": {"this_property": ["HSE06 single point with band energies (18 atoms, 48 k-points, bands at 4 k-points): 77 s on 16 vCPUs (Intel Xeon).", "r²SCAN single point with independent-particle optics, 2 runs (18 atoms, 75 k-points): 34 s (1 k-point for the optics, 53 empty bands) and 11 min (79 empty bands, k·p interpolation between the k-points) on 4 vCPUs (Intel Xeon).", "Together these used 66 vCPU-minutes."]}}